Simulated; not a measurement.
{"formula": "RhIrZn2", "space_group": "Cm", "property": "electric field gradients and quadrupole couplings", "method": {"name": "r²SCAN", "program": "dft", "known_error": "These runs use's own PAW data, which differ from the ground state's."}, "notes": ["The gradients are for atoms at rest. Vzz is the tensor's principal value of largest size. A coupling is the size of eQVzz/h, for the isotope's tabulated quadrupole moment Q (Stone, IAEA, INDC(NDS)-0833, 2021). A site's number counts its element's sites in the structure's order.", "Spin–orbit coupling is left out, which can move the gradients at and beside Ir. In our tests it moved some heavy elements' by next to nothing, and Bi's in Bi₂Se₃ by over half."], "caution": "Some of these results are doubtful; see the notes after them.", "values": {"sites": {"Rh": {"Vzz_1e21_V_per_m2": 2.86, "asymmetry": 0.79}, "Ir": {"Vzz_1e21_V_per_m2": -4.35, "asymmetry": 0.63, "Vzz_axis": "along b (towards a neighbouring Ir)", "isotope": "191Ir", "quadrupole_coupling_size_MHz": 85.8, "highest_NQR_line_MHz": 45.6}, "Zn1": {"Vzz_1e21_V_per_m2": -4.9, "asymmetry": 0.26, "isotope": "67Zn", "quadrupole_coupling_size_MHz": 14.5, "highest_NQR_line_MHz": 4.28}, "Zn2": {"Vzz_1e21_V_per_m2": -5.39, "asymmetry": 0.01, "isotope": "67Zn", "quadrupole_coupling_size_MHz": 15.9, "highest_NQR_line_MHz": 4.77}}}, "structure": {"cell": {"a": 9.59, "b": 2.778, "c": 4.475, "beta": 113.09}, "sites": [["Rh", "2a", 0, 0, 0], ["Ir", "2a", 0.2659, 0, 0.5927], ["Zn", "2a", 0.5175, 0, 0.5057], ["Zn", "2a", 0.7493, 0, 0.0873]], "relaxed_in": "r²SCAN", "starting_structure": "a calculated one from the Alexandria database"}, "ground_state": {"method": "r²SCAN", "program": "dft", "energy_above_hull_meV_per_atom": 43, "magnetic_order": "none"}, "notes_on_the_results": {"notes": ["By Löwdin's projections in the DFT code, Ir's d orbitals hold 8.31 electrons, and dxy + dx²−y² − (dxz + dyz)/2 − dz² is +0.23, with z along the axis of Vzz. These counts move charge from anions to cations, so they compare only between sites with like neighbours, and to about 0.03 electron. A positive imbalance makes Vzz more positive, but uneven p orbitals, which aren't counted, often outweigh it.", "The gradient at Ir is less sure than the known error says.", "At Rh, Zn1 and Zn2, a coarser mesh of k-points may change the gradient by up to a quarter, or by 0.04 × 10²¹ V/m² where it is small."]}, "run_times": {"this_property": ["r²SCAN single point with electric field gradients (4 atoms, 20,328 k-points): 71 s on 16 vCPUs (Intel Xeon).", "r²SCAN single point with electric field gradients on a coarser k-mesh as a check (4 atoms, 7,680 k-points): 4.0 min on 4 vCPUs (Intel Xeon).", "r²SCAN single point (4 atoms, 4,096 k-points): 21 s on 16 vCPUs (AMD EPYC).", "Together these used 40 vCPU-minutes."]}}